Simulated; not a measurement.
{"formula": "MnGa", "space_group": "R-3m", "property": "phonon spectrum", "method": {"name": "harmonic phonons by finite displacements in r²SCAN", "program": "The DFT code for the forces and phonopy 4.13 for the interpolation, with our own scripts for the force constants and sums", "known_error": "In our tests on crystals that r²SCAN makes magnetic metals, the highest optical frequency at Γ, without any longitudinal shift, was typically 4% from the measured one and at worst 19% (12 crystals), but it gave a stable ferromagnet (hcp Co) a large imaginary mode in two programs."}, "notes": ["The force constants are from frozen waves at 4 distinct wavevectors, on a superlattice that is at least 15 Å across.", "Its magnetic state has less symmetry than its space group, as has any distortion that comes with it, which can split modes, and where it makes two kinds of one named point, the softer is listed.", "The electrons are smeared by 0.15 eV, which weakens any anomaly that comes from the Fermi surface.", "The sums over the modes are given whether or not the crystal survives to each temperature, and leave out anharmonicity, thermal expansion, the electrons' part and the spins' part.", "The k-points can move a metal's low modes far: in our tests a denser mesh raised one by half in one metal, and made a large imaginary one real in another.", "An instability that the Fermi surface causes between the calculated wavevectors could be missed, as could a weak one to a uniform strain.", "The Debye temperature is that of a Debye spectrum with the same mean frequency, and can lie far from the usual one, which rests on the sound waves.", "The dispersion's lines are in the reciprocal axes of the conventional cell, and run from Γ up to the wave that doubles the primitive cell. A point with * is interpolated, which is least sure for the lowest branches, and can make a real mode imaginary.", "Wavevectors q are in the reciprocal axes of the conventional cell. After ≡ comes the shortest equivalent one.", "The remaining notes are on the crystal's structure and ground state.", "A real form can lie above another if it is made at high pressure or temperature. DFT can also misrank two forms, as r²SCAN puts rutile above anatase, and hcp Co above bcc.", "r²SCAN can give a metal moments that are too large, or that the real one lacks, and can choose the wrong order.", "r²SCAN's large moments on Mn made several metals' volumes over 5% too large in our tests."], "caution": "The crystal's structure or ground state is in some doubt; see the notes after the results.", "structure": {"cell": {"a": 12.684, "c": 8.157}, "sites": [["Mn", "3a", 0, 0, 0], ["Mn", "18h", 0.074, 0.926, 0.2503], ["Mn", "18h", 0.1217, 0.8783, 0.5634], ["Ga", "3b", 0, 0, 0.5], ["Ga", "18f", 0.3743, 0, 0], ["Ga", "18h", 0.1157, 0.8843, 0.922]], "relaxed_in": "r²SCAN", "starting_structure": "a calculated one from the Materials Project"}, "values": {"has_imaginary_modes": false, "highest_frequency_cm-1": 276, "optical_frequencies_at_gamma_cm-1": [41, 79, 83, 83, 85, 85, 95, 96, 96, 96, 100, 103, 104, 104, 108, 108, 115, 115, 121, 121, 136, 136, 136, 141, 141, 143, 143, 146, 150, 151, 151, 153, 162, 163, 163, 166, 169, 175, 175, 182, 182, 183, 183, 184, 185, 193, 193, 198, 198, 199, 200, 200, 200, 206, 218, 218, 220, 220, 225, 226, 226, 228, 230, 236, 238, 241, 241, 242, 242, 242, 252, 252, 265, 265, 273], "frequencies_at_zone_boundary_cm-1": {"q = (0, 1/2, 1) ≡ (1/2, 1/2, 0)": [46, 51, 62, 67, 76, 77, 79, 83, 86, 87, 88, 91, 97, 102, 105, 106, 108, 110, 114, 117, 119, 120, 121, 126, 128, 128, 132, 134, 136, 136, 140, 147, 149, 150, 152, 159, 162, 167, 169, 171, 172, 176, 178, 180, 184, 185, 186, 186, 191, 192, 194, 199, 200, 202, 202, 204, 206, 211, 214, 216, 217, 222, 222, 226, 228, 230, 232, 237, 239, 239, 245, 248, 250, 259, 261, 264, 267, 276], "q = (1/2, 0, 1/2)": [49, 52, 58, 59, 71, 81, 83, 85, 86, 86, 87, 94, 98, 99, 102, 106, 107, 107, 114, 115, 119, 120, 121, 122, 124, 129, 134, 136, 138, 143, 146, 149, 151, 153, 155, 155, 160, 165, 168, 170, 173, 175, 177, 179, 182, 184, 185, 189, 189, 194, 195, 198, 199, 199, 204, 204, 208, 212, 214, 214, 218, 220, 222, 224, 228, 230, 238, 240, 242, 245, 246, 246, 254, 254, 257, 257, 265, 275], "q = (0, 0, 3/2) ≡ (0, 1, 1/2)": [62, 62, 64, 68, 68, 73, 73, 80, 82, 83, 83, 94, 94, 98, 105, 105, 109, 109, 112, 113, 122, 122, 124, 124, 125, 130, 130, 132, 132, 132, 142, 142, 146, 152, 152, 161, 164, 164, 173, 175, 175, 178, 181, 181, 185, 185, 186, 191, 195, 195, 197, 197, 197, 201, 202, 202, 209, 209, 212, 212, 214, 220, 220, 222, 223, 229, 230, 230, 232, 241, 248, 248, 254, 254, 270, 271, 271, 273]}, "dispersion_cm-1": {"(ζ, 0, 0)": {"ζ = 0": [0, 0, 0, 41, 79, 83, 83, 85, 85, 95, 96, 96, 96, 100, 103, 104, 104, 108, 108, 115, 115, 121, 121, 136, 136, 136, 141, 141, 143, 143, 145, 150, 151, 151, 153, 162, 163, 163, 166, 169, 175, 175, 182, 182, 183, 183, 184, 185, 193, 193, 198, 198, 199, 200, 200, 200, 206, 218, 218, 220, 220, 225, 226, 226, 228, 230, 236, 238, 241, 241, 242, 242, 242, 252, 252, 265, 265, 273], "ζ = 3/4*": [48, 53, 57, 68, 73, 75, 81, 83, 85, 88, 94, 95, 97, 99, 101, 105, 108, 111, 116, 118, 120, 122, 123, 124, 127, 128, 131, 134, 135, 139, 139, 145, 147, 154, 159, 159, 161, 167, 169, 172, 174, 174, 177, 177, 182, 182, 186, 187, 188, 190, 195, 197, 200, 204, 204, 207, 209, 212, 213, 214, 217, 220, 221, 226, 227, 232, 232, 236, 237, 244, 244, 248, 251, 257, 261, 264, 267, 276], "ζ = 3/2": [46, 51, 62, 67, 76, 77, 79, 83, 86, 87, 88, 91, 97, 102, 105, 106, 108, 110, 114, 117, 119, 120, 121, 126, 128, 128, 132, 134, 136, 136, 140, 147, 149, 150, 152, 159, 162, 167, 169, 171, 172, 176, 178, 180, 184, 185, 186, 186, 191, 192, 194, 199, 200, 202, 202, 204, 206, 211, 214, 216, 217, 222, 222, 226, 228, 230, 232, 237, 239, 239, 245, 248, 250, 259, 261, 264, 267, 276]}, "(ζ, ζ, 0)": {"ζ = 0": [0, 0, 0, 41, 79, 83, 83, 85, 85, 95, 96, 96, 96, 100, 103, 104, 104, 108, 108, 115, 115, 121, 121, 136, 136, 136, 141, 141, 143, 143, 145, 150, 151, 151, 153, 162, 163, 163, 166, 169, 175, 175, 182, 182, 183, 183, 184, 185, 193, 193, 198, 198, 199, 200, 200, 200, 206, 218, 218, 220, 220, 225, 226, 226, 228, 230, 236, 238, 241, 241, 242, 242, 242, 252, 252, 265, 265, 273], "ζ = 1/3*": [42, 45, 47, 71, 74, 78, 81, 83, 84, 85, 92, 93, 94, 99, 103, 107, 109, 111, 112, 116, 118, 120, 123, 124, 128, 129, 132, 137, 139, 140, 144, 147, 149, 153, 157, 159, 163, 167, 169, 170, 171, 177, 177, 179, 180, 185, 186, 187, 190, 193, 195, 198, 199, 200, 203, 205, 206, 211, 213, 217, 219, 220, 224, 227, 229, 231, 235, 236, 239, 239, 244, 247, 248, 258, 258, 264, 267, 275], "ζ = 1/2": [46, 51, 62, 67, 76, 77, 79, 83, 86, 87, 88, 91, 97, 102, 105, 106, 108, 110, 114, 117, 119, 120, 121, 126, 128, 128, 132, 134, 136, 136, 140, 147, 149, 150, 152, 159, 162, 167, 169, 171, 172, 176, 178, 180, 184, 185, 186, 186, 191, 192, 194, 199, 200, 202, 202, 204, 206, 211, 214, 216, 217, 222, 222, 226, 228, 230, 232, 237, 239, 239, 245, 248, 250, 259, 261, 264, 267, 276]}, "(0, 0, ζ)": {"ζ = 0": [0, 0, 0, 41, 79, 83, 83, 85, 85, 95, 96, 96, 96, 100, 103, 104, 104, 108, 108, 115, 115, 121, 121, 136, 136, 136, 141, 141, 143, 143, 145, 150, 151, 151, 153, 162, 163, 163, 166, 169, 175, 175, 182, 182, 183, 183, 184, 185, 193, 193, 198, 198, 199, 200, 200, 200, 206, 218, 218, 220, 220, 225, 226, 226, 228, 230, 236, 238, 241, 241, 242, 242, 242, 252, 252, 265, 265, 273], "ζ = 3/4*": [51, 54, 54, 72, 72, 76, 82, 82, 90, 90, 90, 93, 97, 97, 105, 105, 112, 113, 113, 114, 114, 124, 124, 128, 128, 130, 131, 133, 133, 142, 142, 147, 148, 152, 156, 156, 166, 166, 167, 167, 170, 175, 175, 176, 181, 183, 183, 185, 188, 188, 197, 200, 200, 205, 205, 205, 205, 209, 213, 213, 220, 220, 221, 228, 230, 230, 237, 239, 239, 247, 247, 251, 255, 255, 255, 260, 260, 276], "ζ = 3/2": [62, 62, 64, 68, 68, 73, 73, 80, 82, 83, 83, 94, 94, 98, 105, 105, 109, 109, 112, 113, 122, 122, 124, 124, 125, 130, 130, 132, 132, 132, 142, 142, 146, 152, 152, 161, 164, 164, 173, 175, 175, 178, 181, 181, 185, 185, 186, 191, 195, 195, 197, 197, 197, 201, 202, 202, 209, 209, 212, 212, 214, 220, 220, 222, 223, 229, 230, 230, 232, 241, 248, 248, 254, 254, 270, 271, 271, 273]}}, "density_of_states": {"bin_width_cm-1": 20, "percent_of_modes": [0, 0, 3, 4, 10, 9, 10, 8, 10, 12, 11, 10, 8, 4]}, "mean_frequency_cm-1": 164, "mean_frequency_by_element_cm-1": {"Mn": 191, "Ga": 138}, "debye_temperature_of_the_mean_frequency_K": 316, "widest_gap_cm-1": 0, "zero_point_energy_meV_per_atom": 30.6, "vibrational_free_energy_meV_per_atom": {"50 K": 30, "100 K": 27, "200 K": 8, "298 K": -22, "600 K": -156, "1000 K": -393}, "vibrational_entropy_J_per_K_mol_atoms": {"50 K": 3.1, "100 K": 10.9, "200 K": 24.3, "298 K": 33.4, "600 K": 50.4, "1000 K": 63.0}, "isochoric_heat_capacity_J_per_K_mol_atoms": {"50 K": 6.8, "100 K": 15.9, "200 K": 22.0, "298 K": 23.5, "600 K": 24.6, "1000 K": 24.8}, "isochoric_specific_heat_at_298_K_J_per_g_K": 0.378, "mean_on_site_force_constant_N_per_m": {"Mn": 126, "Ga": 92}, "rms_displacement_along_one_axis_at_298_K_Å": {"Mn": 0.079, "Ga": 0.099}, "rms_displacement_along_one_axis_at_0_K_Å": {"Mn": 0.043, "Ga": 0.046}, "rms_displacement_by_axis_at_298_K_Å": {"Mn": {"c": 0.078, "perpendicular to c": 0.079}, "Ga": {"c": 0.099, "perpendicular to c": 0.099}}}, "ground_state": {"method": "r²SCAN", "program": "dft", "energy_above_hull_meV_per_atom": 67, "magnetic_order": "antiferromagnetic"}, "notes_on_the_results": {"notes": ["The zone's boundary is listed only where a wave doubles the cell. The softest mode there has 87% of its kinetic energy on Ga and 13% on Mn, and moves the atoms mostly perpendicular to c. Ga moves furthest.", "The spectrum has no gap wider than 6 cm⁻¹.", "The forces are those of its calculated antiferromagnetic order at 0 K.", "The remaining notes are on the crystal's structure and ground state.", "The crystal lies 67 meV per atom above another structure of this formula, one from the Materials Project in space group P4/mmm.", "In its magnetic order, a distortion shifts atoms by up to 0.08 Å, which is averaged out in the structure that is given."]}, "run_times": {"this_property": ["r²SCAN single point, 52 runs (52 atoms, 4×4×4 k-mesh, spin-polarised): 2.2 to 7.5 min each on 16 vCPUs (AMD EPYC), summing to 4.5 h.", "r²SCAN single point, 86 runs (104 atoms, 32 k-points, spin-polarised): 6.1 to 11 min each on 32 vCPUs (AMD EPYC), summing to 11 h.", "phonopy, phonon spectrum and thermal properties from given force constants (26 atoms): 2 s on 4 vCPUs (Intel Xeon).", "phonopy, phonon density of states from given force constants (26 atoms): 1 s on 4 vCPUs (Intel Xeon).", "phonopy, phonon dispersion from given force constants (26 atoms): 1 s on 4 vCPUs (Intel Xeon).", "Together these used 429 vCPU-hours."]}}